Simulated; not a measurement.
{"series": "Reduction of Mo(IV) with 4 × L, at a net charge of 0, to Mo(III), with no proton", "what_changes": "the ligand L", "about": "These values are gathered from the members' own records, and the series may have further members that aren't given here. A pair of members is compared in the methods that have both. The methods disagree on it if two put it in opposite orders, each by more than any stated margin, and it's otherwise too close to tell if one is within that margin. Signs are counted likewise. A percentage is null where the mean size is within the margin. Agreement between methods doesn't show that they're right.", "quantities": [{"quantity": "standard potential against the hydrogen electrode, in V, with 12 outer waters", "methods_and_checks": ["Single points in def2-TZVPD and SMD water, with any CCSD(T) in a local approximation (DLPNO) and near its basis limit, on B3LYP-D4's structures and vibrations of the lowest forms that a learned potential proposed, at 25 °C. Any CCSD(T) has ωB97M-V's outer waters. All methods share their arrangements, which scatter by about 6 kJ/mol a solute, so small differences between members may be chance. Against 76 potentials that were measured, or follow from measured constants, ωB97M-V's values with 12 outer waters were 0.20 V off on average (34% of their mean size), with a mean error of +0.12. The other methods' average misses were: PBE0-D3(BJ) 0.19, r²SCAN-D4 0.31, CCSD(T) 0.08 (on 12). Between like-charged cases that differ only in the ion or the ligand, the 104 changes were off by 35% of their measured mean size, and 96% of the 83 of 0.2 V or more had the right sign. Within one oxidation state, the 46 changes were off by 14% of their measured mean size, and 100% of the 35 of 0.2 V or more had the right sign. The check of ωB97M-V, whose marks were 0.3 V, 50% and 85%, was passed."], "members": [{"member": "chloride", "note": "[MoCl₄(H₂O)₂] + e⁻ ⇌ [MoCl₄(H₂O)₂]⁻.", "ωB97M-V": 0.83, "PBE0-D3(BJ)": 0.66, "r²SCAN-D4": 0.37}, {"member": "fluoride", "note": "[MoF₄(H₂O)₂] + e⁻ ⇌ [MoF₄(H₂O)₂]⁻. Its record lists a doubt.", "ωB97M-V": -0.03, "PBE0-D3(BJ)": -0.07, "r²SCAN-D4": -0.3}], "agreement": {"margin": 0.05, "all methods": {"on_each_member's_sign": {"agree": 1, "disagree": 0, "too_close_to_tell": 1}, "on_each_pair's_order": {"agree": 1, "disagree": 0}}, "PBE0-D3(BJ) against ωB97M-V": {"on_each_member's_sign": {"agree": 1, "disagree": 0, "too_close_to_tell": 1}, "on_each_pair's_order": {"agree": 1, "disagree": 0}, "mean_difference": -0.105, "mean_absolute_difference_as_percent_of_the_mean_size": 24.4, "mean_absolute_difference_in_changes_between_members_as_percent_of_their_mean_size": 15.1}, "r²SCAN-D4 against ωB97M-V": {"on_each_member's_sign": {"agree": 1, "disagree": 0, "too_close_to_tell": 1}, "on_each_pair's_order": {"agree": 1, "disagree": 0}, "mean_difference": -0.365, "mean_absolute_difference_as_percent_of_the_mean_size": 84.9, "mean_absolute_difference_in_changes_between_members_as_percent_of_their_mean_size": 22.1}}}, {"quantity": "standard potential against the hydrogen electrode, in V, with no outer waters", "methods_and_checks": ["Single points in def2-TZVPD and SMD water, with any CCSD(T) in a local approximation (DLPNO) and near its basis limit, on B3LYP-D4's structures and vibrations of the lowest forms that a learned potential proposed, at 25 °C. Each species' form was chosen by ωB97M-V, allowing for outer waters, and so needn't be its lowest without them, or in another method. Against 76 potentials that were measured, or follow from measured constants, ωB97M-V's values with no outer waters were 0.47 V off on average (83% of their mean size), with a mean error of +0.43. The other methods' average misses were: PBE0-D3(BJ) 0.36, r²SCAN-D4 0.27, LC-ωPBE-D3(BJ) 0.44, CCSD(T) 0.29 (on 12). Between like-charged cases that differ only in the ion or the ligand, the 104 changes were off by 29% of their measured mean size, and 99% of the 83 of 0.2 V or more had the right sign. Within one oxidation state, the 46 changes were off by 18% of their measured mean size, and 100% of the 35 of 0.2 V or more had the right sign. The check of ωB97M-V, whose marks were 0.3 V, 50% and 85%, was missed."], "members": [{"member": "chloride", "note": "[MoCl₄(H₂O)₂] + e⁻ ⇌ [MoCl₄(H₂O)₂]⁻.", "ωB97M-V": 1.02, "PBE0-D3(BJ)": 0.64, "r²SCAN-D4": 0.44, "LC-ωPBE-D3(BJ)": 0.94}, {"member": "fluoride", "note": "[MoF₄(H₂O)₂] + e⁻ ⇌ [MoF₄(H₂O)₂]⁻. Its record lists a doubt.", "ωB97M-V": -0.17, "PBE0-D3(BJ)": -0.41, "r²SCAN-D4": -0.64, "LC-ωPBE-D3(BJ)": -0.29}], "agreement": {"margin": 0.05, "all methods": {"on_each_member's_sign": {"agree": 2, "disagree": 0}, "on_each_pair's_order": {"agree": 1, "disagree": 0}}, "PBE0-D3(BJ) against ωB97M-V": {"on_each_member's_sign": {"agree": 2, "disagree": 0}, "on_each_pair's_order": {"agree": 1, "disagree": 0}, "mean_difference": -0.31, "mean_absolute_difference_as_percent_of_the_mean_size": 52.1, "mean_absolute_difference_in_changes_between_members_as_percent_of_their_mean_size": 11.8}, "r²SCAN-D4 against ωB97M-V": {"on_each_member's_sign": {"agree": 2, "disagree": 0}, "on_each_pair's_order": {"agree": 1, "disagree": 0}, "mean_difference": -0.525, "mean_absolute_difference_as_percent_of_the_mean_size": 88.2, "mean_absolute_difference_in_changes_between_members_as_percent_of_their_mean_size": 9.2}, "LC-ωPBE-D3(BJ) against ωB97M-V": {"on_each_member's_sign": {"agree": 2, "disagree": 0}, "on_each_pair's_order": {"agree": 1, "disagree": 0}, "mean_difference": -0.1, "mean_absolute_difference_as_percent_of_the_mean_size": 16.8, "mean_absolute_difference_in_changes_between_members_as_percent_of_their_mean_size": 3.4}}}]}